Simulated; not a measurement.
{"material": "amorphous Zr₀.₈Sn₀.₂O₂ on 4H-SiC", "family": "amorphous insulators on GaN and silicon carbide", "design": {"channel": "4H-SiC", "host": "Zr", "guest": "Sn", "share": 0.2, "nitrogen": 0}, "what": "one cell of amorphous Zr₀.₈Sn₀.₂O₂", "formula": "Sn7Zr28O70", "method": "Quenched from the melt with the learned potential PET-MAD, which also gave the vibrations, and relaxed with its cell in r²SCAN (our DFT code). The gap with vibrations is from one snapshot, so its difference from the gap at rest is noisy. A gap is at Γ. It passes over one filled level for every 20 anions, and up to as many empty ones that are spread over fewer than ten atoms. The optical permittivity is from r²SCAN in VASP.", "check_against_measurements": {"summary": "Barriers for holes were compared with 18 photoemission values from three groups, mostly of simple oxides on GaN. A change of insulator within one group's values was 0.63 eV off, against 1.03 eV for predicting no change, but among the metal oxides alone it was hardly better than predicting no change. Barriers for electrons failed the same check (1.6 eV off, no better than no change), and oxynitrides, the interface's own dipole and the other properties are unchecked.", "properties": {"barrier for holes": {"bar": "missed, with an error in a change of 0.63 eV, where 0.5 was allowed and predicting no change gives 1.03", "least_change_taken_as_resolved": "0.65 eV"}}, "failed": {"barrier for electrons": "an error in a change of 1.63 eV, against a bar of 0.50 and 1.60 for predicting no change"}}, "known_limit": "Against 12 measured cases on GaN and SiC, ten of this method's conduction edges were within about 0.8 eV, as often high as low. MgO's was about 3 eV too low, and that of an oxide of Al and Ti 1.5 eV too high. So a change in the barrier for electrons between insulators was no better than predicting none.", "caveats": ["By our own rule, a cell is partly crystallised if its cations' strongest Bragg peak is over half a perfect crystal's. Glassy ones have 0.15 to 0.4 of it, and some lie between.", "The hybrid's gaps of these glasses can miss those of real films by about 2 eV either way. Silica's is 9.9 eV against a measured 8.9 (Afanas'ev and Stesmans, 2000), and MgO's barriers on GaN are 2.3 eV for holes and 0.1 for electrons, against a measured 1.2 and 2.8 (Supardan and colleagues, 2019)."], "quench_ps": 14.4, "partly_crystallised": false, "density_g_cm3": 5.344, "optical_permittivity_zz": 4.309, "gap_ev": {"r2scan": 3.631, "hse06": 4.665, "dielectric_dependent_pbe0": 5.248, "dielectric_dependent_pbe0_with_vibrations": 5.028}, "cations": {"Sn": {"anions_around": 6.0, "median_bond_angstrom": 2.092}, "Zr": {"anions_around": 6.571, "median_bond_angstrom": 2.127}}, "largest_force_left_ev_angstrom": 0.018, "structure_from_learned_potential": {"lattice_angstrom": [[11.191, 0.0, 0.0], [0.0, 11.191, 0.0], [0.0, 0.0, 11.191]], "sites_fractional": [["O", 0.8085, 0.4478, 0.7041], ["Sn", 0.0923, 0.606, 0.9221], ["Zr", 0.0275, 0.3077, 0.3695], ["O", 0.3834, 0.2541, 0.7169], ["Zr", 0.1757, 0.3163, 0.8068], ["Zr", 0.8766, 0.3963, 0.8947], ["O", 0.9331, 0.8472, 0.1883], ["O", 0.9926, 0.3135, 0.7763], ["O", 0.1699, 0.2219, 0.9744], ["O", 0.366, 0.4674, 0.1139], ["O", 0.9832, 0.7887, 0.6539], ["O", 0.3917, 0.024, 0.3066], ["O", 0.4366, 0.0999, 0.8773], ["Zr", 0.5611, 0.9962, 0.9549], ["O", 0.5746, 0.9645, 0.4335], ["Zr", 0.5468, 0.2539, 0.8189], ["Sn", 0.9817, 0.433, 0.6244], ["Zr", 0.8561, 0.6661, 0.732], ["Sn", 0.0488, 0.1038, 0.5818], ["Zr", 0.4142, 0.9179, 0.4836], ["O", 0.1444, 0.5305, 0.1833], ["O", 0.897, 0.592, 0.5589], ["O", 0.9609, 0.2645, 0.544], ["O", 0.2455, 0.8776, 0.4092], ["O", 0.7428, 0.2758, 0.8539], ["Zr", 0.881, 0.9521, 0.3301], ["Zr", 0.445, 0.5121, 0.9389], ["O", 0.7797, 0.8246, 0.4036], ["O", 0.6714, 0.6679, 0.7033], ["Zr", 0.5786, 0.0744, 0.2966], ["O", 0.1252, 0.2762, 0.2176], ["O", 0.4944, 0.3207, 0.9728], ["O", 0.6472, 0.0841, 0.8157], ["O", 0.0004, 0.7296, 0.3841], ["O", 0.9832, 0.9744, 0.4703], ["Zr", 0.8166, 0.2189, 0.1656], ["O", 0.8829, 0.8067, 0.8458], ["Zr", 0.3231, 0.0628, 0.7279], ["Zr", 0.5095, 0.5945, 0.3976], ["O", 0.3454, 0.2549, 0.1705], ["O", 0.1481, 0.7554, 0.8432], ["O", 0.7161, 0.7481, 0.0609], ["O", 0.6695, 0.5562, 0.4852], ["Zr", 0.8249, 0.1121, 0.8579], ["Zr", 0.2513, 0.5038, 0.5117], ["O", 0.2885, 0.4219, 0.9032], ["O", 0.3257, 0.5709, 0.3556], ["O", 0.2038, 0.667, 0.5588], ["O", 0.1247, 0.1569, 0.4216], ["Zr", 0.0257, 0.6711, 0.2144], ["O", 0.1666, 0.4311, 0.6639], ["O", 0.5912, 0.4961, 0.0696], ["O", 0.8201, 0.3903, 0.075], ["O", 0.1548, 0.953, 0.6315], ["O", 0.9473, 0.0919, 0.1971], ["Zr", 0.5119, 0.7531, 0.7059], ["O", 0.2894, 0.3232, 0.4413], ["Zr", 0.2097, 0.3716, 0.0856], ["Zr", 0.5079, 0.343, 0.1668], ["O", 0.9463, 0.0471, 0.7313], ["O", 0.6404, 0.6659, 0.2785], ["O", 0.0734, 0.4602, 0.4514], ["Zr", 0.6411, 0.4682, 0.6433], ["O", 0.7583, 0.0823, 0.3099], ["O", 0.1876, 0.0459, 0.1958], ["O", 0.6325, 0.2058, 0.1546], ["O", 0.4787, 0.7389, 0.5277], ["O", 0.4049, 0.6575, 0.8066], ["O", 0.5783, 0.9541, 0.1452], ["O", 0.5358, 0.4497, 0.3012], ["Sn", 0.2868, 0.9026, 0.2275], ["Zr", 0.7526, 0.5579, 0.0905], ["Zr", 0.1039, 0.8042, 0.5142], ["O", 0.3702, 0.0967, 0.5401], ["O", 0.4446, 0.4743, 0.5484], ["O", 0.7595, 0.9957, 0.9867], ["O", 0.8644, 0.5849, 0.2456], ["O", 0.0649, 0.4336, 0.9689], ["O", 0.2526, 0.6383, 0.996], ["O", 0.1704, 0.1658, 0.7049], ["O", 0.801, 0.5623, 0.9148], ["O", 0.9741, 0.6796, 0.0372], ["O", 0.5482, 0.4529, 0.7966], ["Zr", 0.0723, 0.0994, 0.0677], ["Sn", 0.565, 0.7757, 0.1588], ["Sn", 0.438, 0.2759, 0.5357], ["Zr", 0.2819, 0.177, 0.3209], ["O", 0.1825, 0.7639, 0.191], ["O", 0.421, 0.7675, 0.2722], ["O", 0.598, 0.2914, 0.6219], ["O", 0.9927, 0.5543, 0.7809], ["O", 0.3575, 0.9012, 0.0611], ["O", 0.4893, 0.2215, 0.3626], ["Zr", 0.8648, 0.8461, 0.0194], ["Sn", 0.0555, 0.9004, 0.7862], ["O", 0.0107, 0.9667, 0.9593], ["O", 0.5155, 0.8503, 0.8747], ["Zr", 0.8089, 0.6549, 0.4057], ["O", 0.452, 0.6818, 0.0521], ["Zr", 0.3098, 0.6275, 0.1816], ["Zr", 0.3229, 0.7983, 0.9204], ["O", 0.2378, 0.9538, 0.8487], ["O", 0.4193, 0.9111, 0.6694], ["O", 0.9151, 0.1985, 0.9946], ["O", 0.8679, 0.3164, 0.2999]]}, "structure_after_r2scan": {"lattice_angstrom": [[11.151, 0.06, 0.003], [0.06, 11.266, 0.107], [0.003, 0.107, 11.144]], "sites_fractional": [["O", 0.81, 0.4475, 0.7054], ["Sn", 0.0927, 0.604, 0.9229], ["Zr", 0.0298, 0.3107, 0.3719], ["O", 0.3789, 0.2554, 0.7154], ["Zr", 0.1828, 0.3116, 0.8038], ["Zr", 0.8777, 0.3934, 0.8971], ["O", 0.9321, 0.8472, 0.186], ["O", 0.9967, 0.3155, 0.7796], ["O", 0.1676, 0.2235, 0.9747], ["O", 0.3642, 0.4654, 0.113], ["O", 0.985, 0.7888, 0.6554], ["O", 0.3936, 0.0218, 0.3047], ["O", 0.4332, 0.1007, 0.876], ["Zr", 0.5573, 0.995, 0.9578], ["O", 0.5748, 0.9669, 0.4398], ["Zr", 0.5447, 0.2543, 0.8207], ["Sn", 0.9823, 0.4343, 0.626], ["Zr", 0.8562, 0.6663, 0.7335], ["Sn", 0.0479, 0.1025, 0.5813], ["Zr", 0.4133, 0.9186, 0.4836], ["O", 0.1456, 0.5335, 0.1831], ["O", 0.8972, 0.595, 0.5596], ["O", 0.9649, 0.2674, 0.5468], ["O", 0.2454, 0.8766, 0.4067], ["O", 0.7415, 0.2768, 0.8542], ["Zr", 0.8831, 0.9513, 0.3298], ["Zr", 0.443, 0.5122, 0.9385], ["O", 0.7789, 0.8246, 0.4013], ["O", 0.6733, 0.6667, 0.7016], ["Zr", 0.5801, 0.0725, 0.298], ["O", 0.1254, 0.2766, 0.2193], ["O", 0.4944, 0.3205, 0.9747], ["O", 0.6438, 0.0874, 0.8174], ["O", 0.002, 0.7331, 0.3828], ["O", 0.9817, 0.9743, 0.4721], ["Zr", 0.8177, 0.2184, 0.1696], ["O", 0.8797, 0.8062, 0.8443], ["Zr", 0.3233, 0.0612, 0.7269], ["Zr", 0.5081, 0.5973, 0.398], ["O", 0.3461, 0.2542, 0.171], ["O", 0.1468, 0.7576, 0.8493], ["O", 0.7147, 0.7456, 0.0587], ["O", 0.6683, 0.5562, 0.4857], ["Zr", 0.8221, 0.1127, 0.8574], ["Zr", 0.2497, 0.5051, 0.5112], ["O", 0.2876, 0.4207, 0.9011], ["O", 0.3227, 0.5751, 0.3566], ["O", 0.2034, 0.666, 0.5612], ["O", 0.1237, 0.1552, 0.4217], ["Zr", 0.0269, 0.674, 0.2136], ["O", 0.1664, 0.4293, 0.6629], ["O", 0.5914, 0.4964, 0.0675], ["O", 0.8193, 0.388, 0.0784], ["O", 0.1554, 0.9516, 0.6311], ["O", 0.9495, 0.0902, 0.1976], ["Zr", 0.5161, 0.7559, 0.7065], ["O", 0.2865, 0.3241, 0.4379], ["Zr", 0.2076, 0.3712, 0.0858], ["Zr", 0.5072, 0.3432, 0.1689], ["O", 0.9434, 0.0477, 0.7296], ["O", 0.6419, 0.6652, 0.2786], ["O", 0.0717, 0.4636, 0.4508], ["Zr", 0.6417, 0.4658, 0.6437], ["O", 0.7595, 0.0811, 0.3122], ["O", 0.1905, 0.0461, 0.192], ["O", 0.6334, 0.2067, 0.1577], ["O", 0.4781, 0.7404, 0.5286], ["O", 0.4081, 0.6616, 0.8071], ["O", 0.5841, 0.9516, 0.1492], ["O", 0.529, 0.455, 0.2994], ["Sn", 0.2893, 0.9019, 0.2245], ["Zr", 0.7533, 0.5558, 0.0906], ["Zr", 0.1037, 0.8039, 0.5143], ["O", 0.3666, 0.0988, 0.5368], ["O", 0.4418, 0.4729, 0.5467], ["O", 0.7566, 0.9942, 0.9859], ["O", 0.8671, 0.5862, 0.2458], ["O", 0.0602, 0.4362, 0.9773], ["O", 0.2567, 0.6329, 0.9904], ["O", 0.169, 0.1622, 0.7043], ["O", 0.8034, 0.5606, 0.9154], ["O", 0.9755, 0.6814, 0.0361], ["O", 0.5462, 0.4538, 0.7955], ["Zr", 0.0712, 0.0973, 0.0639], ["Sn", 0.5649, 0.7746, 0.1565], ["Sn", 0.4364, 0.277, 0.5334], ["Zr", 0.2819, 0.1754, 0.322], ["O", 0.1863, 0.7655, 0.1821], ["O", 0.4227, 0.7644, 0.2718], ["O", 0.5959, 0.2916, 0.6222], ["O", 0.9959, 0.5548, 0.7805], ["O", 0.3675, 0.9028, 0.059], ["O", 0.4896, 0.2209, 0.3622], ["Zr", 0.8625, 0.845, 0.0175], ["Sn", 0.0543, 0.9003, 0.7855], ["O", 0.008, 0.9669, 0.9571], ["O", 0.5194, 0.8518, 0.8743], ["Zr", 0.8078, 0.6557, 0.4047], ["O", 0.451, 0.6818, 0.0522], ["Zr", 0.3107, 0.6248, 0.1807], ["Zr", 0.3233, 0.7968, 0.9209], ["O", 0.2381, 0.9525, 0.8498], ["O", 0.4194, 0.9121, 0.6691], ["O", 0.9128, 0.197, 0.9943], ["O", 0.8693, 0.3129, 0.3047]]}, "run_times": ["r²SCAN and HSE06 on the channel's crystal in our DFT code (8 atoms): 8 s on 16 vCPUs (Intel Xeon).", "melt, quench and vibrations of the glass with PET-MAD, 6 runs (105 atoms): 2,081 to 3,328 s each on 4 vCPUs (AMD EPYC).", "r²SCAN relaxation of the glass in our DFT code, 6 runs (105 atoms): 157 to 739 s each on 16 vCPUs (AMD EPYC, Intel Xeon).", "levels of the glass in our DFT code, once with HSE06 and twice with dielectric-dependent PBE0, 6 runs (105 atoms): 251 to 497 s each on 16 vCPUs (AMD EPYC, Intel Xeon).", "melt and quench of the insulator on the channel with PET-MAD, 10 runs (270 atoms): 1,268 to 1,880 s each on 16 vCPUs (AMD EPYC).", "r²SCAN relaxation of the stack in our DFT code, 10 runs (366 atoms): 175 to 508 s each on 16 vCPUs (AMD EPYC, Intel Xeon)."]}